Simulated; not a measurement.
{"formula": "Na3LaU2Se6", "space_group": "C2/m", "property": "band gap", "method": {"name": "HSE06, without phonons or spin–orbit coupling", "program": "dft", "known_error": "We have no test on such magnets, and in our tests on four magnetic dioxides of actinides HSE06 missed the measured gap by 0.3 eV on average."}, "notes": ["The least direct gap is taken within one spin.", "HSE06 with spin–orbit coupling isn't set up here for magnets.", "Spin–orbit coupling, which is left out, splits a partly filled f shell, and may change this gap markedly.", "Coordinates of k are in the reciprocal axes of the conventional cell.", "The remaining notes are on the crystal's structure and ground state.", "A partly filled 5f shell has several states in r²SCAN, and a calculation can end in one that is up to 0.1 eV per atom above the lowest, with another gap and another ranking of the magnetic orders.", "The ground state's moments on uranium are the spins alone, without the orbital moments that spin–orbit coupling brings. The real moments on uranium, and their order, may be quite different, or they may vanish.", "r²SCAN puts the filled 5f levels of uranium too high and the empty ones too low, so the real gap may be much wider than r²SCAN's.", "r²SCAN+rVV10 can choose the wrong magnetic order, or give one to a crystal that really has none."], "caution": "Some of these results are doubtful; see the notes after them.", "structure": {"cell": {"a": 7.389, "b": 12.799, "c": 7.302, "beta": 109.72}, "sites": [["Na", "2a", 0, 0, 0], ["Na", "4g", 0, 0.3343, 0], ["La", "2d", 0, 0.5, 0.5], ["U", "4h", 0, 0.1668, 0.5], ["Se", "4i", 0.2414, 0, 0.7416], ["Se", "8j", 0.2501, 0.1696, 0.2592]], "relaxed_in": "r²SCAN+rVV10", "starting_structure": "a calculated one from the Alexandria database"}, "values": {"band_gap_eV": 0.84, "gap_type": "indirect", "valence_top_at": "Γ", "conduction_bottom_at": "zone-boundary point k = (0, 1, 0)", "least_direct_gap_eV": 0.91, "least_direct_gap_at": "zone-boundary point k = (0, 1, 0)", "band_gap_with_spin_orbit_eV": null}, "ground_state": {"method": "r²SCAN+rVV10", "program": "dft", "energy_above_hull_meV_per_atom": 1, "band_gap_eV": 0.17, "band_gap_with_spin_orbit_eV": 0.0, "magnetic_order": "ferromagnetic", "kind_of_order_is_decided_in_this_method": false}, "notes_on_the_results": {"notes": ["Both edges belong to the majority spin.", "HSE06's state is the lower of two that were found with the d or f orbitals filled differently, by 4 meV per atom.", "The remaining notes are on the crystal's structure and ground state.", "The magnetic order is undecided, since an order that lay near or below parallel spins in rougher runs has no final run on this structure."]}, "run_times": {"this_property": ["HSE06 single point with band energies, 3 runs (12 atoms, 3×3×3 k-mesh, bands at 8 k-points, spin-polarised): 16 to 32 min each on 16 vCPUs, summing to 64 min.", "PBEsol+U single point, with its SCF unconverged (12 atoms, 8 k-points, spin-polarised): 6.2 min on 4 vCPUs (Intel Xeon).", "PBEsol+U single point, 2 runs (12 atoms, 8 k-points, spin-polarised): 25 s to 10 min each on 4 vCPUs (Intel Xeon).", "PBEsol+U search for the lowest filling of the orbitals (12 atoms, 8 k-points, spin-polarised, light settings): 4.4 min on 4 vCPUs (Intel Xeon).", "Together these used 18 vCPU-hours."]}}